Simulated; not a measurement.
{"reaction": "[MnCl(H₂O)₅]⁺ + Cl⁻ ⇌ [MnCl₂(H₂O)₄] + H₂O", "what": "Binding of Cl⁻, to give Mn(II) with 2 × chloride, at a net charge of 0", "ligand": {"name": "chloride", "as_a_neutral_molecule": "HCl", "SMILES_without_its_movable_protons,_and_with_its_donors_numbered": "[Cl-:1]"}, "about": "An equilibrium in water at 25 °C and infinite dilution, of the sort that decides what wet etches, cleans and polishes dissolve and keep in solution. A complex here has one central atom, and is given in its lowest form found, with whatever number of bound waters that has. Ions and ligands are crossed to fill series, so many of these species would really precipitate, polymerise or react further, or form too slowly to be seen, and none of that is considered.", "series": ["Binding of Cl⁻, to give M(II) with 2 × chloride, at a net charge of 0", "Binding of L, with a charge of −1, to give Mn(II) with 2 × L, at a net charge of 0", "Binding of Cl⁻, to give Mn(II) with n × chloride, at a net charge of +2 − n"], "method": {"solvent": "There are two models of the water, both inside a continuum. The fuller one gives each solute 12 explicit outer waters, beyond any that are bound to its centre. The other has no outer waters. The continuum has no hydrogen bonds, and hydrates small or highly charged ions too weakly, so without outer waters a reaction that neutralises charge is often too favourable by many powers of ten.", "structures": "The learned potential OrbMol-v2, with a cheap continuum and corrections from DFT, searched the number of bound waters, the donors, the protons' places, the shape and the conformation. The lowest forms were then relaxed in B3LYP-D4 by PySCF, in C-PCM water with SMD's radii, with def2-SVP on H to F, def2-TZVP on heavier atoms (less the main groups' f functions), and diffuse functions on N, chalcogens and halogens. They were ranked by their free energy in ωB97M-V, the main method, less 8 kJ/mol for each bound water, which is our estimate of its gain from outer waters. The lowest was given outer waters, as were any close second and any likely form with one or two more bound waters, which may last only among outer ones. The lowest of those was then taken, by that method and the potential's vibrations, or by DFT's own where those were in doubt. It's used in every method. The model with no outer waters uses the form from which that cluster was begun, which needn't be its own lowest. Except under its clusters, a species is described below as it is with no outer waters.", "outer_waters": "The learned potential searched about 250 arrangements of the outer waters on that form, and B3LYP-D4 relaxed the whole of the likeliest cluster in which the solute keeps its protons and ligands. Its vibrations are from one-sided differences of DFT's forces, less the potential's estimate of their anharmonic error. A solute X has the chemical potential of X(H₂O)₁₂, less that of (H₂O)₁₂ at a twelfth of the liquid's concentration. One minimum so stands for the liquid's many arrangements. Bound waters may come off as it relaxes, which leaves more than 12 outer ones, and those further ones are subtracted at water's own chemical potential. The solute's conformation isn't searched again among the waters, so it may keep an inner hydrogen bond that they would really open. A free ligand, or an ion with only water's ligands, usually has the mean of two or three independent searches. Any CCSD(T) value with outer waters is ωB97M-V's, plus what CCSD(T) changes in the reaction without them, in which each proton is for this counted as H₃O⁺ less H₂O. There is none if a species has another form among the waters.", "free_energies": "All methods share the terms for nuclear motion: a rigid rotor with B3LYP-D4's unscaled harmonic vibrations, from differences of its forces, with Grimme's free-rotor entropy for modes under about 100 cm⁻¹. Small imaginary wavenumbers, which waters' nearly free turns often give, count as real. The terms include the spin's multiplicity and the symmetry number, which for a complex and its clusters is that of its donors on the nearest ideal polyhedron, halved if it's chiral and its ligand isn't. A linear complex has the whole molecule's, if that is larger. Other forms, conformers and orbital degeneracy aren't counted. Solutes are at 1 mol/L, and water is the pure liquid.", "energies": "Final energies are single points by PySCF, in the def2-TZVPD basis with density fitting, in SMD's continuum of water at 25 °C, with SMD18's radii for Br and I and at least 2 Å for each metal. Elements past Kr have def2's scalar-relativistic core potentials, and there is no other relativity, no spin–orbit coupling and no counterpoise correction. The second continuum is C-PCM, with 1.2 times the van der Waals radii (1.32 Å for H, and at least 2.4 Å for metals) and no surface tensions. The values in a vacuum are on the same structures. There most ions with two or more negative charges don't bind their last electrons, which only the basis holds in. Open shells are unrestricted. Several fillings of the centre's open shell were tried where its levels lie close.", "water": "With outer waters, a water molecule's chemical potential is the step from (H₂O)₁₂ to (H₂O)₁₃, by the means of about 16 searches of each. Without them, it's that of one molecule in the continuum, at 55.34 mol/L.", "properties": "Charges, spins and Wiberg's bond orders are of ωB97M-V's orbitals in SMD, in intrinsic atomic orbitals that are built on the free atoms' Hartree–Fock orbitals. The frontier levels are that calculation's too, where the lowest empty one is often a diffuse state, and the dipole is about the centre of mass.", "tests": "Of 464 species that were searched again with twice the starts, 13 came out over 14 kJ/mol lower with outer waters, which is 2.5 powers of ten in a constant, and 13 as much higher. The largest fall was 25 kJ/mol. Of 925 searches of outer waters on ions that had several, 1 ended over 25 kJ/mol above their middle one, or the lower of two. Such a stray is left out, but wouldn't be noticed in a complex with a ligand, which nearly always has only one. In 189 reactions with no outer waters, ωB97M-V/def2-QZVPPD was 2.9 kJ/mol from the main method on average (4.2% of their free energies' mean size). In 189 reactions with no outer waters, ωB97M-V by Psi4 was 0.9 kJ/mol from the main method on average (1.3% of their free energies' mean size).", "runs": "The runs below include those on rival forms, whose warnings needn't apply to the forms that are used."}, "results": [{"model": "with 12 outer waters", "equation": "[MnCl(H₂O)₅]⁺ + Cl⁻ ⇌ [MnCl₂(H₂O)₄] + H₂O", "known_error": "Against 553 binding constants that were measured, or follow from measured constants, ωB97M-V's values with 12 outer waters were 2.5 powers of ten off on average (50% of their mean size), with a mean error of +1.8. The other methods' average misses were: PBE0-D3(BJ) 3.3, r²SCAN-D4 2.9, CCSD(T) 2.5 (on 131). Between like-charged cases that differ only in the ion or the ligand, the 2741 changes were off by 67% of their measured mean size, and 92% of the 1754 of a power of ten or more had the right sign. Within one oxidation state, the 2708 changes were off by 67% of their measured mean size, and 92% of the 1736 of a power of ten or more had the right sign. The check of ωB97M-V, whose marks were 2 powers of ten, 50% and 85%, was missed. For the 270 with a ligand that we class, like this one, as binding by one donor, the mean error was +0.3, with a standard deviation of 1.9. For the 47 with this case's charges, the mean error was +0.0, with a standard deviation of 2.1. For the 22 with this ion, the mean error was +1.9, with a standard deviation of 3.3. For the 39 with this ligand, the mean error was −1.0, with a standard deviation of 2.0.", "scatter": "Independent searches of one solute's outer waters scatter by about 6 kJ/mol, which here is a standard deviation of about 1.5 in the value.", "log₁₀ K of binding": {"ωB97M-V": 1.3, "PBE0-D3(BJ)": 1.3, "r²SCAN-D4": 0.8}, "agreement": "The 3 methods agree in sign, and span 0.5, or 38% of ωB97M-V's value. They share the structures and the model of the water, whose errors aren't in that spread."}, {"model": "with no outer waters", "equation": "[MnCl(H₂O)₅]⁺ + Cl⁻ ⇌ [MnCl₂(H₂O)₄] + H₂O", "known_error": "Against 553 binding constants that were measured, or follow from measured constants, ωB97M-V's values with no outer waters were 9.3 powers of ten off on average (185% of their mean size), with a mean error of +9.3. The other methods' average misses were: PBE0-D3(BJ) 10.0, r²SCAN-D4 10.1, LC-ωPBE-D3(BJ) 10.4, CCSD(T) 9.1 (on 188). Between like-charged cases that differ only in the ion or the ligand, the 2741 changes were off by 121% of their measured mean size, and 93% of the 1754 of a power of ten or more had the right sign. Within one oxidation state, the 2708 changes were off by 120% of their measured mean size, and 93% of the 1736 of a power of ten or more had the right sign. The check of ωB97M-V, whose marks were 2 powers of ten, 50% and 85%, was missed. For the 270 with a ligand that we class, like this one, as binding by one donor, the mean error was +6.9, with a standard deviation of 5.1. For the 47 with this case's charges, the mean error was +7.4, with a standard deviation of 4.2. For the 22 with this ion, the mean error was +7.7, with a standard deviation of 5.3. For the 39 with this ligand, the mean error was +8.3, with a standard deviation of 4.2.", "log₁₀ K of binding": {"ωB97M-V": 5.9, "PBE0-D3(BJ)": 6.2, "r²SCAN-D4": 6.4, "LC-ωPBE-D3(BJ)": 6.3}, "agreement": "The 4 methods agree in sign, and span 0.5, or 8% of ωB97M-V's value. They share the structures and the model of the water, whose errors aren't in that spread.", "in_another_continuum": {"ωB97M-V in C-PCM": 5.0}}], "free_energy's_parts_kJ_per_mol": {"ωB97M-V energy in a vacuum": -525.7, "ωB97M-V SMD solvation": 492.2, "B3LYP-D4 nuclear motion, with spin and symmetry": -0.2, "total with no outer waters": -33.7, "ωB97M-V change to the model with outer waters": 26.1, "total with 12 outer waters": -7.6}, "species": [{"species": "[MnCl(H₂O)₅]⁺", "spin": "sextet", "spins_tried": ["sextet"], "ωB97M-V_⟨S²⟩": 8.752, "coordination_number": 6, "shape": "octahedral", "opposite_each_other": ["Cl and H₂O", "H₂O and H₂O", "H₂O and H₂O"], "bonds_to_the_centre": [{"donor": "Cl", "B3LYP-D4_lengths_Å": [2.417], "ωB97M-V_bond_orders": [0.31]}, {"donor": "H₂O", "B3LYP-D4_lengths_Å": [2.24, 2.241, 2.243, 2.246, 2.262], "ωB97M-V_bond_orders": [0.14, 0.14, 0.14, 0.14, 0.13]}], "ωB97M-V_charges_e": {"Mn": 1.42, "Cl": -0.8, "H₂O, on average": 0.08}, "ωB97M-V_spin_on_the_centre": 4.8, "most_positive_proton": {"on": "O", "ωB97M-V_charge_e": 0.431, "B3LYP-D4_bond_length_Å": 0.971}, "ωB97M-V_levels_eV": {"highest filled": -9.192, "lowest empty": 0.367}, "ωB97M-V_dipole_D": 15.84, "ωB97M-V_SMD_solvation_energy_kJ_per_mol": -386.9, "B3LYP-D4_zero_point_energy_kJ_per_mol": 315.5, "symmetry_number": 4, "searched": {"relaxations by the learned potential": 264, "constitutions ranked by DFT": 7, "forms that DFT began to relax": 10}, "other_forms": [{"form": "[MnCl(H₂O)₄]⁺", "spin": "sextet", "shape": "trigonal bipyramidal", "donors": {"Cl": 1, "H₂O": 4}, "free_energy_above_it_with_no_outer_waters_kJ_per_mol": {"ωB97M-V": 10.9, "PBE0-D3(BJ)": 6.8, "r²SCAN-D4": 10.5, "LC-ωPBE-D3(BJ)": 5.8}}], "its_clusters_with_outer_waters": [{"hydrogen_bonds_given_to_the_outer_waters": 9, "hydrogen_bonds_taken_from_them": 4, "ωB97M-V_charge_on_them_e": 0.4, "B3LYP-D4_bonds_to_the_centre_Å": {"Cl": [2.483], "H₂O": [2.209, 2.21, 2.222, 2.299, 2.319]}, "ωB97M-V_chemical_potential_less_that_with_no_outer_waters_kJ_per_mol": -5.4}]}, {"species": "Cl⁻", "spin": "singlet", "ωB97M-V_most_negative_donor's_charge_e": -1.0, "ωB97M-V_levels_eV": {"highest filled": -8.9, "lowest empty": 2.17}, "ωB97M-V_dipole_D": 0.0, "ωB97M-V_SMD_solvation_energy_kJ_per_mol": -269.7, "B3LYP-D4_zero_point_energy_kJ_per_mol": 0.0, "symmetry_number": 1, "its_clusters_with_outer_waters": [{"hydrogen_bonds_given_to_the_outer_waters": 0, "hydrogen_bonds_taken_from_them": 4, "ωB97M-V_charge_on_them_e": -0.25, "ωB97M-V_chemical_potential_less_that_with_no_outer_waters_kJ_per_mol": -32.2}, {"hydrogen_bonds_given_to_the_outer_waters": 0, "hydrogen_bonds_taken_from_them": 4, "ωB97M-V_charge_on_them_e": -0.27, "ωB97M-V_chemical_potential_less_that_with_no_outer_waters_kJ_per_mol": -30.5}, {"hydrogen_bonds_given_to_the_outer_waters": 0, "hydrogen_bonds_taken_from_them": 4, "ωB97M-V_charge_on_them_e": -0.26, "ωB97M-V_chemical_potential_less_that_with_no_outer_waters_kJ_per_mol": -31.9}]}, {"species": "[MnCl₂(H₂O)₄]", "spin": "sextet", "spins_tried": ["sextet"], "ωB97M-V_⟨S²⟩": 8.752, "coordination_number": 6, "shape": "octahedral", "opposite_each_other": ["Cl and Cl", "H₂O and H₂O", "H₂O and H₂O"], "bonds_to_the_centre": [{"donor": "Cl", "B3LYP-D4_lengths_Å": [2.454, 2.468], "ωB97M-V_bond_orders": [0.27, 0.26]}, {"donor": "H₂O", "B3LYP-D4_lengths_Å": [2.267, 2.268, 2.275, 2.276], "ωB97M-V_bond_orders": [0.13, 0.13, 0.13, 0.13]}], "ωB97M-V_charges_e": {"Mn": 1.37, "Cl, on average": -0.82, "H₂O, on average": 0.07}, "ωB97M-V_spin_on_the_centre": 4.79, "most_positive_proton": {"on": "O", "ωB97M-V_charge_e": 0.427, "B3LYP-D4_bond_length_Å": 0.971}, "ωB97M-V_levels_eV": {"highest filled": -8.655, "lowest empty": 0.46}, "ωB97M-V_dipole_D": 4.9, "ωB97M-V_SMD_solvation_energy_kJ_per_mol": -133.6, "B3LYP-D4_zero_point_energy_kJ_per_mol": 254.6, "symmetry_number": 8, "searched": {"relaxations by the learned potential": 264, "constitutions ranked by DFT": 14, "forms that DFT began to relax": 10}, "other_forms": [{"form": "[MnCl₂(H₂O)₃]", "spin": "sextet", "shape": "trigonal bipyramidal", "donors": {"Cl": 2, "H₂O": 3}, "free_energy_above_it_with_no_outer_waters_kJ_per_mol": {"ωB97M-V": 1.2, "PBE0-D3(BJ)": -3.5, "r²SCAN-D4": -0.4, "LC-ωPBE-D3(BJ)": -4.3}}, {"form": "[MnCl₂(H₂O)₂]", "spin": "sextet", "shape": "tetrahedral", "donors": {"Cl": 2, "H₂O": 2}, "free_energy_above_it_with_no_outer_waters_kJ_per_mol": {"ωB97M-V": 5.5, "PBE0-D3(BJ)": -3.9, "r²SCAN-D4": 3.3, "LC-ωPBE-D3(BJ)": -5.9}}], "B3LYP-D4_harmonic_wavenumbers_cm⁻¹": "25i 60 60 62 80 95 103 103 108 111 126 130 132 175 199 256 258 259 270 323 344 348 354 477 489 492 514 1568 1572 1573 1574 3749 3751 3752 3752 3828 3829 3829 3830", "B3LYP-D4_atoms_Å": "Mn 0.000 0.000 0.000; Cl -2.398 -0.215 -0.474; Cl 2.418 0.209 0.448; O -0.408 1.413 1.726; O -0.095 -1.736 1.455; O 0.484 -1.444 -1.691; O 0.124 1.776 -1.416; H -0.126 -1.433 -2.446; H 0.988 1.903 -1.841; H -0.745 -2.423 1.237; H 0.340 1.997 1.930; H 0.749 -2.204 1.562; H -0.522 1.775 -2.141; H 1.368 -1.322 -2.074; H -1.172 2.002 1.618", "its_clusters_with_outer_waters": [{"hydrogen_bonds_given_to_the_outer_waters": 8, "hydrogen_bonds_taken_from_them": 9, "ωB97M-V_charge_on_them_e": 0.15, "B3LYP-D4_bonds_to_the_centre_Å": {"Cl": [2.576, 2.662], "H₂O": [2.181, 2.224, 2.233, 2.242]}, "ωB97M-V_chemical_potential_less_that_with_no_outer_waters_kJ_per_mol": -19.9}], "the_first_cluster's_B3LYP-D4_atoms_Å": "Mn 0.000 0.000 0.000; Cl -2.570 0.021 -0.694; Cl 2.498 0.079 0.626; O -0.572 1.201 1.783; O -0.326 -1.780 1.216; O 0.506 -1.180 -1.828; O 0.236 1.903 -1.161; H -0.284 -1.511 -2.326; H 1.125 1.933 -1.590; H -1.260 -1.995 1.447; H 0.187 1.732 2.126; H 0.141 -2.641 1.064; H -0.433 2.032 -1.887; H 1.025 -0.679 -2.507; H -1.272 1.860 1.561; O 1.873 0.181 -3.768; H 2.580 -0.321 -4.202; H 2.319 0.889 -3.245; O 2.879 1.920 -1.949; H 3.041 1.401 -1.134; H 3.084 2.863 -1.724; O -3.024 -2.039 1.693; H -3.178 -1.438 0.935; H -3.428 -2.880 1.429; O 0.859 4.193 0.241; H 0.477 3.424 -0.248; H 0.141 4.837 0.339; O 3.206 4.516 -1.160; H 2.349 4.555 -0.671; H 3.121 5.164 -1.875; O 2.626 -2.765 -0.986; H 2.960 -2.046 -0.417; H 1.842 -2.340 -1.405; O 1.076 -4.084 0.841; H 0.575 -4.779 0.386; H 1.698 -3.724 0.159; O 1.692 2.655 2.405; H 1.466 3.307 1.703; H 2.211 1.971 1.937; O -2.628 2.809 0.870; H -2.828 2.085 0.244; H -2.281 3.524 0.313; O -1.722 -1.719 -3.309; H -2.280 -1.245 -2.664; H -1.454 -1.029 -3.958; O -1.710 2.107 -3.021; H -1.382 1.532 -3.753; H -2.288 1.520 -2.498; O -0.641 0.350 -4.850; H -0.655 0.477 -5.810; H 0.310 0.329 -4.585"}], "run_times": ["a search by a learned potential (OrbMol-v2, with a cheap continuum), with single points by B3LYP-D4 in C-PCM water in PySCF, 3 runs (3 to 15 atoms): 18 to 156 s each on 8 vCPUs (AMD EPYC, Intel Xeon).", "relaxation of the likeliest forms by B3LYP-D4 in C-PCM water, in PySCF, 4 runs (14 to 18 atoms): 402 to 560 s each on 8 vCPUs (AMD EPYC, Intel Xeon).", "a search by a learned potential (OrbMol-v2, with a cheap continuum), with single points and forces by B3LYP-D4 in C-PCM water in PySCF, 2 runs (17 to 18 atoms): 183 to 266 s each on 8 vCPUs (AMD EPYC).", "relaxation of the likeliest forms by B3LYP-D4 in C-PCM water, in PySCF (3 atoms): 17 s on 4 vCPUs (AMD EPYC).", "vibrations by B3LYP-D4 in C-PCM water, in PySCF, 2 runs (3 to 9 atoms): 5 to 204 s each on 4 vCPUs (AMD EPYC).", "def2-TZVPD single points in PySCF, in four functionals in SMD water, and in ωB97M-V also in C-PCM and a vacuum, 11 runs (1 to 18 atoms): 9 to 536 s each on 4 vCPUs (AMD EPYC, Intel Xeon).", "vibrations by B3LYP-D4 in C-PCM water, in PySCF, 4 runs (12 to 17 atoms): 185 to 300 s each on 16 vCPUs (AMD EPYC, Intel Xeon).", "a search of outer waters by a learned potential (OrbMol-v2, with a cheap continuum), 5 runs (37 to 53 atoms): 419 to 978 s each on 32 vCPUs (AMD EPYC, Intel Xeon).", "relaxation with outer waters by B3LYP-D4 in C-PCM water, in PySCF, 5 runs (37 to 53 atoms): 310 to 1,071 s each on 16 vCPUs (AMD EPYC, Intel Xeon).", "vibrations with outer waters by B3LYP-D4 in C-PCM water, in PySCF, 9 runs (37 to 53 atoms): 642 to 2,595 s each on 32 vCPUs (AMD EPYC, Intel Xeon).", "def2-TZVPD single points in PySCF, in three functionals in SMD water, 2 runs (51 to 53 atoms): 1,159 to 1,527 s each on 16 vCPUs (AMD EPYC).", "single point by B3LYP-D4 in C-PCM water, in PySCF (1 atoms): 11 s on 4 vCPUs (AMD EPYC).", "def2-TZVPD single points in PySCF, in three functionals in SMD water, 3 runs (37 atoms): 535 to 639 s each on 8 vCPUs (AMD EPYC, Intel Xeon)."]}